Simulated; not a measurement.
{"title": "A matched pair for the selective deposition of Ru: Ru(EtCp)₂, with Hhfac as the inhibitor, on Ru(0001) and on Si₃N₄", "precursor": "Ru(EtCp)₂ [bis(ethylcyclopentadienyl)ruthenium]", "inhibitor": "Hhfac [hexafluoroacetylacetone (enol)]", "co-reactant": "H₂ [hydrogen]", "series": ["Selective deposition: Ru(EtCp)₂ [bis(ethylcyclopentadienyl)ruthenium], after each inhibitor, on two surfaces. The first is bare Ru(0001), and the second is amorphous Si₃N₄ with 4.3 NH₂ and 4.3 NH per nm²"], "method": "Plane-wave PAW DFT, on periodic slabs. Learned potentials quenched any glass and proposed the poses and paths, and r²SCAN+rVV10 refined the lowest, so it gives the structures, bond lengths and charges. The other functionals' energies are single points on those structures, with hybrids only where the slab has a gap. A lower pose or path may exist, and only a few sorts of first reaction were searched. On a layer those were up to three sorts at what is left of the surface, and one attack on the inhibitor.", "known_errors": "Such calculations failed our test of whether they predict a measured selectivity. A kinetic rule, which we fixed beforehand, turned their energies into a call of growth on one surface, on the other, or with no selectivity. It was right for 22 of 50 published cases (44%), where always saying “no selectivity” is right for 25. Of the 25 selective cases it got 6 and had 3 backwards, and it called 9 of the other 25 selective. Where all the functionals agreed it was right for 19 of 38. On 24 further cases it got 11, as does that same guess. This tests the slabs, the energies and that rule together, and says nothing of any one energy's accuracy. The simpler comparisons of rates that are given here weren't tested themselves, and neither they nor the methods' agreement should be read as a forecast of whether or where a film grows. Each surface is one small, ideal patch, which is taken to stay as it is. A rate is that of the most reactive site that was found, however scarce, so a face with few such sites can seem as reactive as one with many. Steps, grain boundaries, dirt, later reactions, the precursor's decomposition in the gas and the growth of nuclei are left out, so a ratio of first steps' rates isn't a film's selectivity. This method's transition states missed our check against measurements: r²SCAN+rVV10 put 18 of 19, mostly of small molecules on silicon and metals, lower against the gas than experiments do, and was off by 0.38 eV on average (76% of their mean size, or 3.7 decades in a rate at 250 °C), and rev-vdW-DF2 by 0.30 eV (59%). A second check judged r²SCAN+rVV10's mean errors by pass marks that we fixed beforehand. Its measurements are mostly of small molecules, and its desorptions mostly of weakly bound ones, near 200 K. The 55 free-energy barriers to desorption from metals were 22% off, mostly too high, which passes, but is no better than guessing one value for all (rev-vdW-DF2 was 30% off, mostly too low, and misses). Without Au and Ag r²SCAN+rVV10's error is 32%, which would miss. The 31 on bare oxides and graphite were 18% off, which passes (rev-vdW-DF2 was 29% off, and misses). The 20 prefactors of desorption were 1.5 decades off, mostly too high, which only just passes, but is no better than guessing one value for all. The 16 free-energy barriers to a first reaction on metals were 26% off, mostly too low, which misses (rev-vdW-DF2 was 26% off, mostly too low, and misses). The 14 free-energy barriers to a layer's decomposition on metals were 51% off, mostly too high, which misses, and is no better than guessing one value for all (rev-vdW-DF2 was 50% off, and misses). The worst was four times too high, in a perfect layer that left its fragments no free site, and 3 more layers gave no value. The 10 chances that a precursor reacts at a collision were 4.2 decades off, too high in 8, which misses, and is no better than guessing one value for all (rev-vdW-DF2 was 4.0 decades off, too high in 8, and misses). About half of those references are our estimates from the dose that saturates a face, whereas the calculation is for its best site. The 12 chances that H₂ or CH₄ reacts at a collision with a metal were 1.6 decades off, too high in 12, which passes (rev-vdW-DF2 was 1.0 decades off, too high in 10, and passes). The 43 full layers' densities were 27% off, which misses. On metals the outcome was right for 42 of 43 molecules that react on heating, and 18 of 27 that leave whole, which misses. Another 5 of its slowest cases hadn't ended. No rate was checked for a precursor of Mo, Ru or Hf, on a native oxide, or for any precursor on a layer. The Si₃N₄ slab isn't in its lowest form. The values here count from the slab as it was prepared, unless they say otherwise.", "definitions": "Energies are electronic ones, in eV, with no zero-point term. A binding energy, a top and a reaction energy count from the surface and the molecule apart, and are negative where they lie lower. A reaction's top is its highest saddle, or what stands in for one, and its products may lie higher still. Its barrier is that top above the whole molecule's bound state, as it's given. No barrier was searched between that state and the gas or a path's start, so the desorption barrier is taken as the binding's size. A reaction's values are those of the site where its path was followed, and its product may lie lower at another. A table of the fastest reaction's rates takes each method's own fastest at each temperature. But on a layer each reaction's way in from the gas was followed too, and gives the top where it's the harder step. A layer's loss counts from the intact layer, with any co-reactant apart. It's that of one of the better-held molecules, so a weaker one may go sooner, and the last ones later. A method that has no value for it is given r²SCAN+rVV10's in the fates. Those and the uptakes are a freshly dosed layer's, before any co-reactant. A star marks what is bound to the surface, and ·H a molecule or ligand that has taken up a hydrogen.", "rates": {"about": "Rates are by transition-state theory, from each named method's energies on r²SCAN+rVV10's structures, with a value for each temperature. The spread is the range of the methods' logarithms. rev-vdW-DF2 and optB88-vdW are close kin, so their agreement shows little. Gases are ideal, with their translation, rigid rotation, symmetry number and spin. Calculated vibrations are r²SCAN+rVV10's harmonic ones, of the whole molecule and of the surface's light atoms that it engages. A small imaginary one counts as real, and any under 50 cm⁻¹ is raised to that. Estimated vibrations come from a rule of ours, which turns a gas's rigid motions into soft vibrations and is fitted to calculated ones, so their prefactors are only typical ones. On 919 calculated states, most of them outside that fit, it misses the free energy's thermal part by 12% on average (about 13-fold in a rate at 280 °C), and by far more with bulky ligands, so it's shifted to match a like calculated state where there is one. For a bulky precursor that is bonded or reacting on an insulator's layer, that shift instead comes from fits of ours to how tightly its structure is held, made on about 4,000 calculated states. With each face left out in turn, they miss those states' thermal part by 5% on average (about threefold in a rate at 250 °C). They're less sure in the most crowded states, and at a top that is no saddle. On a conductor's layer the same fits are used, and are less sure, since they were made on insulators. They're corrected there by half of their mean miss on the clean face, for that precursor or else for others. Every site is taken to cover 0.2 nm², to match the calculated one, to ignore its neighbours and to trap each molecule that strikes it while it's empty. Desorption follows from that by detailed balance. “At once” marks a constant over kT/h, about 10¹³ s⁻¹, where this theory fails and no spread is given. A reaction's rate is how fast an unreacted site is converted for good, if that were its only reaction. A product can fall back until its by-product leaves, or until a further step uses it up, which is assumed to take a second. Only the time that a site spends unreacted is counted, so a rate can exceed that step's. A reaction with no barrier, whose product lies below the bound molecule, is taken straight from the gas, with no wait as that molecule, so its rate is an upper limit. A layer's group that leaves as a molecule counts as lost only once it's in the gas. An H atom that splits off an arriving molecule on a metal is assumed not to return. The rate includes the wait for a molecule, so it can't exceed the collisions, and methods that all reach that limit may still differ on the barrier. Tunnelling, other conformers and a weakly bound molecule's free gliding are left out, so the spread isn't the whole error. These are single steps on an ideal face, and not rates of growth.", "celsius": [150, 250, 350], "pressures_Pa": {"precursor": 10, "inhibitor": 100, "co-reactant": 100}}, "surfaces": {"Ru(0001)": {"is": "bare Ru(0001)", "work_function_eV": {"r²SCAN+rVV10": 5.15}}, "Si₃N₄": {"is": "amorphous Si₃N₄ with 4.3 NH₂ and 4.3 NH per nm²", "note": "This is one patch of 1.2 nm² of one glass, whose sites differ from each other and from other patches'. Its top has tetrahedra that share an edge, which may be unusually reactive.", "slab's_band_edges_from_the_vacuum_eV": {"r²SCAN+rVV10": {"highest_filled": -4.53, "lowest_empty": -0.76}, "HSE06-D3(BJ)": {"highest_filled": -5.15, "lowest_empty": -0.75}}}}, "precursor_on_the_clean_surfaces": {"Ru(0001)": {"cell": "1.01 nm², 64 atoms before the gas, 3×3 k-points and 510 eV", "doubts": ["Some of these results are doubtful; see the notes after them."], "whole_molecule": {"held_by": "3 bonds between its Ru and the face's Ru and 5 bonds between its C and the face's Ru", "shortest_distances_Å": {"its Ru to the face's Ru": 2.56, "its C to the face's Ru": 2.14}, "its_most_stretched_bond": "Ru–C, by 114%", "bader_charge_of_the_bound_molecule_e": -0.38, "binding_energy_eV": {"r²SCAN+rVV10": -3.15, "rev-vdW-DF2": -2.7, "optB88-vdW": -2.62, "spread": "0.53 eV (17%)"}, "vibrations": "calculated", "desorption": {"log10_prefactor_per_second_at_250_C": 18.1, "log10_rate_constant_per_second": {"r²SCAN+rVV10": [-20.3, -13.0, -8.0], "rev-vdW-DF2": [-15.0, -8.6, -4.3], "optB88-vdW": [-14.0, -7.9, -3.7], "spread": [6.3, 5.1, 4.3]}}}, "fastest_reaction_by_r²SCAN+rVV10_at_250_C": {"equation": "Ru(EtCp)₂ → C₁₄H₁₇Ru* + H*, by C–H scission", "doubts": ["Its top is the highest structure on the lowest way through all that DFT's search calculated, and may be no true saddle.", "Some of these results are doubtful; see the notes after them."], "sort": "scission of one of its C–H bonds", "lengths_at_its_top_Å": {"C–H, parting": 1.44}, "bader_charge_of_the_gas's_atoms_at_its_end_e": -0.59, "barrier_eV": {"r²SCAN+rVV10": 0.21, "rev-vdW-DF2": 0.18, "optB88-vdW": 0.22, "spread": "0.04 eV (19%)"}, "reaction_energy_eV": {"r²SCAN+rVV10": -3.94, "rev-vdW-DF2": -3.44, "optB88-vdW": -3.31, "spread": "0.63 eV (16%)"}, "vibrations": "calculated", "log10_prefactor_per_second_at_250_C": 13.0, "notes_on_the_results": {"doubts": ["An approximate top stands in for its transition state, so its rate is rough.", "On its path the molecule comes near its periodic image, so the values include that contact."]}}, "log10_rate_of_the_fastest_reaction_per_site_per_second": {"r²SCAN+rVV10": [4.2, 4.1, 4.1], "rev-vdW-DF2": [4.2, 4.1, 4.1], "optB88-vdW": [4.2, 4.1, 4.1], "spread": [0.0, 0.0, 0.0]}, "other_reactions": [{"equation": "Ru(EtCp)₂ → Ru(EtCp)* + EtCp*", "no_result": "DFT followed it, but its top, its product or its rate was unsound, so its values are left out. As calculated it wasn't clearly faster than those that are given, though it might be."}], "notes_on_the_results": {"doubts": ["The bound molecule comes within 2.3 Å of its periodic image, so its energy includes that contact.", "The bound molecule has a bond far longer than in the gas (Ru–C, by 114%), so it's only loosely called whole. Its binding, and the barriers that count from it, are those of a molecule that has already opened or partly come apart."]}}, "Si₃N₄": {"cell": "1.16 nm², 105 atoms before the gas, 1×1 k-points and 510 eV", "doubts": ["Some of these results are doubtful; see the notes after them."], "whole_molecule": {"held_by": "no bond or hydrogen bond, going by distances", "shortest_distances_Å": {"its H to the face's Si": 2.65}, "bader_charge_of_the_bound_molecule_e": -0.01, "binding_energy_eV": {"r²SCAN+rVV10": -0.91, "rev-vdW-DF2": -0.8, "optB88-vdW": -1.08, "HSE06-D3(BJ)": -1.05, "ωB97M-V": -1.04, "spread": "0.28 eV (31%)"}, "vibrations": "calculated", "desorption": {"log10_prefactor_per_second_at_250_C": 17.6, "log10_rate_constant_per_second": {"r²SCAN+rVV10": [8.0, 9.8, 11.0], "rev-vdW-DF2": [9.3, 10.9, 12.0], "optB88-vdW": [6.0, 8.2, 9.7], "HSE06-D3(BJ)": [6.3, 8.5, 9.9], "ωB97M-V": [6.5, 8.6, 10.0], "spread": [3.3, 2.7, 2.3]}}}, "fastest_reaction_by_r²SCAN+rVV10_at_250_C": {"equation": "N–H* + Ru(EtCp)₂ → N–Ru(EtCp)* + EtCpH", "doubts": ["Some of these results are doubtful; see the notes after them."], "sort": "exchange of its EtCp with the face's N–H", "lengths_at_its_top_Å": {"N–H, parting": 1.43, "H–C, forming": 1.29, "Ru–N, forming": 2.11}, "barrier_eV": {"r²SCAN+rVV10": 2.53, "rev-vdW-DF2": 2.42, "optB88-vdW": 2.37, "HSE06-D3(BJ)": 2.73, "ωB97M-V": 3.03, "spread": "0.66 eV (26%)"}, "reaction_energy_with_the_by_product_in_the_gas_eV": {"r²SCAN+rVV10": 1.74, "rev-vdW-DF2": 1.67, "optB88-vdW": 1.47, "HSE06-D3(BJ)": 1.69, "ωB97M-V": 1.82, "spread": "0.35 eV (20%)"}, "desorption_barrier_of_the_by_product_eV": {"r²SCAN+rVV10": 0.66, "rev-vdW-DF2": 0.56, "optB88-vdW": 0.74, "HSE06-D3(BJ)": 0.54, "ωB97M-V": 0.48, "spread": "0.26 eV (39%)"}, "vibrations": "calculated", "log10_prefactor_per_second_at_250_C": 12.3, "notes_on_the_results": {"doubts": ["A stretch of its way has no located saddle, and a higher one may lie there.", "A path with a saddle 0.18 eV lower was passed over, for its poorer product or its other stages."]}}, "log10_rate_of_the_fastest_reaction_per_site_per_second": {"r²SCAN+rVV10": [-20.0, -16.4, -14.0], "rev-vdW-DF2": [-20.1, -16.5, -14.1], "optB88-vdW": [-16.2, -13.4, -11.4], "HSE06-D3(BJ)": [-20.8, -17.1, -14.5], "ωB97M-V": [-24.4, -20.1, -17.0], "spread": [8.2, 6.7, 5.6]}, "notes_on_the_results": {"doubts": ["The bound molecule comes within 2.7 Å of its periodic image, so its energy includes that contact."]}}}, "inhibitor_on_the_clean_surfaces": {"Ru(0001)": {"cell": "1.01 nm², 64 atoms before the gas, 3×3 k-points and 570 eV", "whole_molecule": {"held_by": "3 bonds between its C and the face's Ru and 2 bonds between its O and the face's Ru", "shortest_distances_Å": {"its C to the face's Ru": 2.11, "its O to the face's Ru": 2.04}, "its_most_stretched_bond": "O–C, by 12%", "bader_charge_of_the_bound_molecule_e": -1.09, "binding_energy_eV": {"r²SCAN+rVV10": -2.82, "rev-vdW-DF2": -2.21, "optB88-vdW": -2.22, "spread": "0.61 eV (22%)"}, "vibrations": "calculated", "desorption": {"log10_prefactor_per_second_at_250_C": 19.9, "log10_rate_constant_per_second": {"r²SCAN+rVV10": [-13.5, -7.1, -2.8], "rev-vdW-DF2": [-6.2, -1.2, 2.1], "optB88-vdW": [-6.4, -1.3, 2.1], "spread": [7.3, 5.9, 4.9]}}}, "fastest_reaction_by_r²SCAN+rVV10_at_250_C": {"equation": "Hhfac → C₅HF₆O₂* + H*, by C–H scission", "doubts": ["Some of these results are doubtful; see the notes after them."], "sort": "scission of one of its C–H bonds", "lengths_at_its_top_Å": {"C–H, parting": 1.63}, "bader_charge_of_the_gas's_atoms_at_its_end_e": -1.52, "barrier_eV": {"r²SCAN+rVV10": 0.77, "rev-vdW-DF2": 0.69, "optB88-vdW": 0.76, "spread": "0.08 eV (10%)"}, "top_eV": {"r²SCAN+rVV10": -2.05, "rev-vdW-DF2": -1.52, "optB88-vdW": -1.46, "spread": "0.59 eV (29%)"}, "vibrations": "calculated", "log10_prefactor_per_second_at_250_C": 13.9, "notes_on_the_results": {"doubts": ["By r²SCAN+rVV10 at 250 °C its H could return within a second, so its rate holds only if that H is carried off."]}}, "log10_rate_of_the_fastest_reaction_per_site_per_second": {"r²SCAN+rVV10": [5.2, 5.2, 5.2], "rev-vdW-DF2": [5.2, 5.2, 5.2], "optB88-vdW": [5.2, 5.2, 5.2], "spread": [0.0, 0.0, 0.0]}, "other_reactions": [{"equation": "Hhfac → hfac* + H*, by O–H scission", "doubts": ["Some of these results are doubtful; see the notes after them."], "notes_on_the_results": {"doubts": ["Its reaction energy is that of a lower form of the product, to which no way was calculated."]}}]}, "Si₃N₄": {"cell": "1.16 nm², 105 atoms before the gas, 1×1 k-points and 570 eV", "whole_molecule": {"held_by": "1 hydrogen bond between its O and the face's H", "shortest_distances_Å": {"its O to the face's H": 2.14}, "bader_charge_of_the_bound_molecule_e": -0.13, "binding_energy_eV": {"r²SCAN+rVV10": -0.87, "rev-vdW-DF2": -0.73, "optB88-vdW": -0.96, "HSE06-D3(BJ)": -0.75, "ωB97M-V": -0.87, "spread": "0.23 eV (26%)"}, "vibrations": "calculated", "desorption": {"log10_prefactor_per_second_at_250_C": 18.1, "log10_rate_constant_per_second": {"r²SCAN+rVV10": [9.0, 10.8, 11.9], "rev-vdW-DF2": [10.7, 12.1, 13.1], "optB88-vdW": [7.9, 9.8, 11.2], "HSE06-D3(BJ)": [10.4, 11.9, 12.8], "ωB97M-V": [9.0, 10.7, 11.9], "spread": [2.8, 2.3, 1.9]}}}, "fastest_reaction_by_r²SCAN+rVV10_at_250_C": {"equation": "Hhfac → C₅HO₂F₆* + H*", "doubts": ["Some of these results are doubtful; see the notes after them."], "sort": "a reaction in which its O–H bond parts", "bader_charge_of_the_gas's_atoms_at_its_end_e": -0.44, "vibrations": "calculated", "notes_on_the_results": {"doubts": ["No barrier was found on the path to its product. By r²SCAN+rVV10 at 250 °C its product mostly falls back, so its rate rests on the assumed further step, and would be higher if that is quicker."]}}, "log10_rate_of_the_fastest_reaction_per_site_per_second": {"r²SCAN+rVV10": [3.1, 0.0, -0.5], "rev-vdW-DF2": [1.1, -1.5, -1.3], "optB88-vdW": [4.6, 1.3, 0.4], "HSE06-D3(BJ)": [1.9, -0.9, -1.4], "ωB97M-V": [3.5, 0.4, -0.1], "spread": [3.5, 2.8, 1.8]}, "other_reactions": [{"equation": "Hhfac → hfac* + H*, by O–H scission, opening one of the face's Si–N bonds", "notes_on_the_results": {"doubts": ["At 250 °C its product mostly falls back."]}}, {"equation": "NH₂* + Hhfac → hfac* + NH₃", "doubts": ["Some of these results are doubtful; see the notes after them."], "r²SCAN+rVV10": {"top_eV": -0.09, "reaction_energy_with_the_by_product_in_the_gas_eV": -0.66}, "notes_on_the_results": {"doubts": ["Another proposed path, which might be lower, came to nothing in DFT.", "A path with a saddle 0.13 eV lower was passed over, for its poorer product or its other stages."]}}]}}, "inhibitor_layers": {"Ru(0001)": {"form": "a layer of C₅HO₂F₆ from Hhfac, held by C–Ru and O–Ru bonds (Hhfac → C₅HO₂F₆* + ½ H₂)", "molecules_in_the_cell": 4, "molecules_per_nm2": 2.5, "height_Å": 4.5, "bonds_to_the_face": {"O–Ru": {"for_each_molecule": 3.2, "mean_Å": 2.15}, "C–Ru": {"for_each_molecule": 2.2, "mean_Å": 2.24}}, "share_of_the_face_hidden_from_above": 0.97, "widest_opening_from_above_Å": 0.8, "widest_opening_with_one_missing_Å": 3.4, "energy_of_adding_the_first_eV": {"r²SCAN+rVV10": -2.53, "rev-vdW-DF2": -2.0, "optB88-vdW": -2.07, "spread": "0.53 eV (21%)"}}, "Si₃N₄": {"form": "a layer of C₅HO₂F₆ from Hhfac, held by O–Si bonds, in place of some of the face's NH₂ (Hhfac + NH₂* → C₅HO₂F₆* + NH₃)", "molecules_in_the_cell": 2, "molecules_per_nm2": 1.7, "height_Å": 3.5, "bonds_to_the_face": {"O–Si": {"for_each_molecule": 1.0, "mean_Å": 1.7}}, "hydrogen_bonds": {"the face's N–H to its O": {"for_each_molecule": 1.5, "mean_Å": 2.23}}, "share_of_the_face_hidden_from_above": 0.69, "widest_opening_from_above_Å": 2.4, "widest_opening_with_one_missing_Å": 6.9, "face's_protons_left_in_the_cell": {"N–H": 11}, "energy_of_adding_the_first_eV": {"r²SCAN+rVV10": -0.68, "rev-vdW-DF2": -0.58, "optB88-vdW": -0.8, "HSE06-D3(BJ)": -0.65, "ωB97M-V": -0.82, "spread": "0.24 eV (35%)"}, "loss_by_heat": {"equation": "C₅HF₆O₂* + H* → Hhfac", "top_eV": {"r²SCAN+rVV10": 3.82, "rev-vdW-DF2": 3.54, "optB88-vdW": 3.62, "HSE06-D3(BJ)": 3.85, "ωB97M-V": 3.95, "spread": "0.41 eV (11%)"}, "reaction_energy_with_the_by_product_in_the_gas_eV": {"r²SCAN+rVV10": 4.19, "rev-vdW-DF2": 3.77, "optB88-vdW": 4.16, "HSE06-D3(BJ)": 4.08, "ωB97M-V": 4.38, "spread": "0.61 eV (15%)"}, "vibrations": "calculated", "log10_rate_per_molecule_per_second": {"r²SCAN+rVV10": [-31.8, -23.1, -17.3], "rev-vdW-DF2": [-28.5, -20.5, -15.1], "optB88-vdW": [-30.1, -21.4, -15.8], "HSE06-D3(BJ)": [-32.1, -23.4, -17.5], "ωB97M-V": [-33.4, -24.4, -18.4], "spread": [4.9, 3.9, 3.3]}}, "loss_by_H₂": {"equation": "C₅HF₆O₂* + H₂ → Hhfac + H*", "top_eV": {"r²SCAN+rVV10": 1.91, "rev-vdW-DF2": 1.87, "optB88-vdW": 1.93, "HSE06-D3(BJ)": 1.99, "ωB97M-V": 2.22, "spread": "0.35 eV (18%)"}, "reaction_energy_with_the_by_product_in_the_gas_eV": {"r²SCAN+rVV10": 1.24, "rev-vdW-DF2": 1.06, "optB88-vdW": 1.41, "HSE06-D3(BJ)": 1.07, "ωB97M-V": 1.39, "spread": "0.35 eV (28%)"}, "vibrations": "calculated", "log10_rate_per_molecule_per_second": {"r²SCAN+rVV10": [-20.8, -16.3, -13.2], "rev-vdW-DF2": [-20.2, -15.8, -12.8], "optB88-vdW": [-20.9, -16.4, -13.3], "HSE06-D3(BJ)": [-21.7, -17.0, -13.8], "ωB97M-V": [-24.4, -19.2, -15.7], "spread": [4.2, 3.4, 2.9]}}}}, "precursor_on_a_full_layer": {"Ru(0001)": {"cell": "1.57 nm², with 156 atoms in the slab and its layer, 2×2 k-points and a cutoff of 570 eV", "not_searched": ["The clean face's reaction Ru(EtCp)₂ → Ru(EtCp)* + EtCp* wasn't searched here."], "whole_molecule": {"held_by": "no bond or hydrogen bond, going by distances", "shortest_distances_Å": {"its H to an inhibitor's F": 2.51}, "height_of_its_Ru_above_the_undisturbed_layer's_highest_heavy_atom_Å": 1.5, "bader_charge_of_the_bound_molecule_e": 0.28, "binding_energy_eV": {"r²SCAN+rVV10": -0.74, "rev-vdW-DF2": -0.62, "optB88-vdW": -0.92, "spread": "0.30 eV (41%)"}, "vibrations": "estimated", "desorption": {"log10_prefactor_per_second_at_250_C": 18.2, "log10_rate_constant_per_second": {"r²SCAN+rVV10": [10.7, 12.2, "at once"], "rev-vdW-DF2": [12.2, "at once", "at once"], "optB88-vdW": [8.6, 10.5, 11.7], "spread": [3.6, null, null]}}}, "fastest_reaction_by_r²SCAN+rVV10_at_250_C": {"equation": "Ru(EtCp)₂ → C₁₄H₁₇Ru* + H*, by C–H scission", "doubts": ["Some of these results are doubtful; see the notes after them."], "sort": "scission of one of its C–H bonds", "lengths_at_its_top_Å": {"C–H, parting": 1.58}, "barrier_eV": {"r²SCAN+rVV10": 1.01, "rev-vdW-DF2": 1.09, "optB88-vdW": 1.07, "spread": "0.08 eV (8%)"}, "reaction_energy_eV": {"r²SCAN+rVV10": -0.57, "rev-vdW-DF2": -0.27, "optB88-vdW": -0.52, "spread": "0.30 eV (53%)"}, "vibrations": "estimated", "log10_prefactor_per_second_at_250_C": 12.7, "notes_on_the_results": {"doubts": ["By r²SCAN+rVV10 at 250 °C its H could return within a second, so its rate holds only if that H is carried off.", "The search moved inhibitors by up to 2.8 Å across the face, and the energies include that. No barrier to those moves was calculated, so the layer may block more than this shows."]}}, "log10_rate_of_the_fastest_reaction_per_site_per_second": {"r²SCAN+rVV10": [-3.4, -3.1, -2.8], "rev-vdW-DF2": [-5.9, -5.1, -4.5], "optB88-vdW": [-2.0, -1.9, -1.9], "spread": [3.9, 3.2, 2.6]}}, "Si₃N₄": {"cell": "1.16 nm², with 127 atoms in the slab and its layer, 1×1 k-points and a cutoff of 570 eV", "whole_molecule": {"held_by": "no bond or hydrogen bond, going by distances", "shortest_distances_Å": {"its H to an inhibitor's F": 2.38}, "height_of_its_Ru_above_the_undisturbed_layer's_highest_heavy_atom_Å": 1.1, "bader_charge_of_the_bound_molecule_e": 0.05, "binding_energy_eV": {"r²SCAN+rVV10": -0.71, "rev-vdW-DF2": -0.57, "optB88-vdW": -0.9, "HSE06-D3(BJ)": -0.58, "spread": "0.33 eV (46%)"}, "vibrations": "estimated", "desorption": {"log10_prefactor_per_second_at_250_C": 18.2, "log10_rate_constant_per_second": {"r²SCAN+rVV10": [11.1, 12.5, "at once"], "rev-vdW-DF2": [12.8, "at once", "at once"], "optB88-vdW": [8.8, 10.6, 11.8], "HSE06-D3(BJ)": [12.6, "at once", "at once"], "spread": [4.0, null, null]}}}, "fastest_reaction_by_r²SCAN+rVV10_at_250_C": {"equation": "N–H* + Ru(EtCp)₂ → N–Ru(EtCp)* + EtCpH", "sort": "exchange of its EtCp with the face's N–H", "lengths_at_its_top_Å": {"N–H, parting": 1.43, "H–C, forming": 1.26, "Ru–N, forming": 2.19}, "barrier_eV": {"r²SCAN+rVV10": 3.25, "rev-vdW-DF2": 3.23, "optB88-vdW": 3.12, "HSE06-D3(BJ)": 3.47, "spread": "0.35 eV (11%)"}, "reaction_energy_with_the_by_product_in_the_gas_eV": {"r²SCAN+rVV10": 3.39, "rev-vdW-DF2": 3.38, "optB88-vdW": 3.11, "HSE06-D3(BJ)": 3.46, "spread": "0.35 eV (10%)"}, "desorption_barrier_of_the_by_product_eV": {"r²SCAN+rVV10": 1.43, "rev-vdW-DF2": 1.31, "optB88-vdW": 1.47, "HSE06-D3(BJ)": 1.13, "spread": "0.34 eV (24%)"}, "vibrations": "estimated", "log10_prefactor_per_second_at_250_C": 12.4}, "log10_rate_of_the_fastest_reaction_per_site_per_second": {"r²SCAN+rVV10": [-35.3, -27.7, -22.7], "rev-vdW-DF2": [-35.3, -27.8, -23.3], "optB88-vdW": [-32.0, -25.1, -20.4], "HSE06-D3(BJ)": [-36.4, -29.5, -25.1], "spread": [4.4, 4.4, 4.7]}}}, "precursor_on_a_layer_with_one_molecule_missing": {"Ru(0001)": {"cell": "1.57 nm², with 142 atoms in the slab and its layer, 2×2 k-points and a cutoff of 570 eV", "not_searched": ["No further reaction was searched, since in the learned potential the precursor reacts freely with the face itself."], "whole_molecule": {"held_by": "bonding of its C to the face's Ru", "shortest_distances_Å": {"its C to the face's Ru": 2.51}, "height_of_its_Ru_above_the_undisturbed_layer's_highest_heavy_atom_Å": 0.4, "bader_charge_of_the_bound_molecule_e": 0.45, "binding_energy_eV": {"r²SCAN+rVV10": -1.37, "rev-vdW-DF2": -0.96, "optB88-vdW": -1.31, "spread": "0.41 eV (30%)"}, "vibrations": "estimated", "desorption": {"log10_prefactor_per_second_at_250_C": 18.5, "log10_rate_constant_per_second": {"r²SCAN+rVV10": [2.6, 5.7, 7.7], "rev-vdW-DF2": [7.4, 9.6, 11.0], "optB88-vdW": [3.3, 6.2, 8.2], "spread": [4.8, 3.9, 3.3]}}}, "fastest_reaction_by_r²SCAN+rVV10_at_250_C": {"equation": "Ru(EtCp)₂ → C₁₄H₁₇Ru* + H*, by C–H scission", "doubts": ["Some of these results are doubtful; see the notes after them."], "sort": "scission of one of its C–H bonds", "lengths_at_its_top_Å": {"C–H, parting": 1.62}, "barrier_eV": {"r²SCAN+rVV10": 0.01, "rev-vdW-DF2": 0.04, "optB88-vdW": 0.26, "spread": "0.25 eV"}, "top_eV": {"r²SCAN+rVV10": -1.36, "rev-vdW-DF2": -0.93, "optB88-vdW": -1.05, "spread": "0.43 eV (32%)"}, "reaction_energy_eV": {"r²SCAN+rVV10": -1.81, "rev-vdW-DF2": -1.3, "optB88-vdW": -1.42, "spread": "0.51 eV (28%)"}, "vibrations": "estimated", "notes_on_the_results": {"doubts": ["By r²SCAN+rVV10 at 250 °C its H could return within a second, so its rate holds only if that H is carried off."]}}, "log10_rate_of_the_fastest_reaction_per_site_per_second": {"r²SCAN+rVV10": [4.2, 4.1, 4.1], "rev-vdW-DF2": [4.2, 4.1, 4.1], "optB88-vdW": [4.2, 4.1, 4.1], "spread": [0.0, 0.0, 0.0]}}, "Si₃N₄": {"cell": "1.16 nm², with 116 atoms in the slab and its layer, 1×1 k-points and a cutoff of 570 eV", "whole_molecule": {"held_by": "no bond or hydrogen bond, going by distances", "shortest_distances_Å": {"its H to the face's N": 2.45}, "height_of_its_Ru_above_the_undisturbed_layer's_highest_heavy_atom_Å": -0.4, "bader_charge_of_the_bound_molecule_e": 0.02, "binding_energy_eV": {"r²SCAN+rVV10": -1.23, "rev-vdW-DF2": -1.08, "optB88-vdW": -1.49, "HSE06-D3(BJ)": -1.27, "spread": "0.41 eV (33%)"}, "vibrations": "estimated", "desorption": {"log10_prefactor_per_second_at_250_C": 18.2, "log10_rate_constant_per_second": {"r²SCAN+rVV10": [4.9, 7.4, 9.2], "rev-vdW-DF2": [6.7, 8.9, 10.4], "optB88-vdW": [1.8, 5.0, 7.1], "HSE06-D3(BJ)": [4.4, 7.1, 8.9], "spread": [4.9, 3.9, 3.3]}}}, "fastest_reaction_by_r²SCAN+rVV10_at_250_C": {"equation": "N–H* + Ru(EtCp)₂ → N–Ru(EtCp)* + EtCpH", "sort": "exchange of its EtCp with the face's N–H", "lengths_at_its_top_Å": {"N–H, parting": 1.4, "H–C, forming": 1.31, "Ru–N, forming": 2.16}, "barrier_eV": {"r²SCAN+rVV10": 2.66, "rev-vdW-DF2": 2.55, "optB88-vdW": 2.52, "HSE06-D3(BJ)": 2.84, "spread": "0.32 eV (12%)"}, "top_eV": {"r²SCAN+rVV10": 1.43, "rev-vdW-DF2": 1.47, "optB88-vdW": 1.03, "HSE06-D3(BJ)": 1.56, "spread": "0.53 eV (37%)"}, "reaction_energy_with_the_by_product_in_the_gas_eV": {"r²SCAN+rVV10": 1.89, "rev-vdW-DF2": 1.85, "optB88-vdW": 1.6, "HSE06-D3(BJ)": 1.76, "spread": "0.29 eV (15%)"}, "desorption_barrier_of_the_by_product_eV": {"r²SCAN+rVV10": 1.36, "rev-vdW-DF2": 1.28, "optB88-vdW": 1.48, "HSE06-D3(BJ)": 1.09, "spread": "0.39 eV (29%)"}, "vibrations": "estimated", "log10_prefactor_per_second_at_250_C": 13.2}, "log10_rate_of_the_fastest_reaction_per_site_per_second": {"r²SCAN+rVV10": [-18.1, -14.5, -12.3], "rev-vdW-DF2": [-18.1, -14.8, -12.6], "optB88-vdW": [-16.7, -11.1, -9.1], "HSE06-D3(BJ)": [-19.3, -15.7, -13.3], "spread": [2.6, 4.6, 4.2]}}}, "comparison": {"about": "These are calculated steps on ideal slabs, and no forecast of whether or where a film grows, even where the methods agree. A rule that we built on such steps called 22 of 50 published cases of selective deposition rightly (44%), where always saying “no selectivity” gets 25. What follows comes from the same states as the rates above. The precursor's uptake is how often an empty site gains it for at least a second. Where the bound molecule stays that long, every collision is assumed to count, less any that a calculated saddle before that state turns back. Otherwise it's the collisions times the chance of its likeliest reaction that leaves its central atom there. It has a range where a product can fall back or carry that atom off, or where the whole molecule, if it ignored its neighbours, would fill most sites but leaves within a second, as the further step that uses that state up takes a second or no time. Where r²SCAN+rVV10 has a by-product leave within that second, its calculated exit is the further step, and gives no range. By our own criterion the inhibitor stays where a lone molecule takes the layer's form within 100 s at 100 Pa, and then can't return to the gas within a second. A form that loses an H to a metal, or an acidic one to a bare metallic nitride's N or a metal's adsorbed O (whose hop to the metal is assumed), stays instead unless it's over 0.2 eV uphill in free energy, with that H adsorbed or gone as H₂ at 0.1 Pa, and always where we lack the H's energy. The layer is then taken to be complete, unless heat removes one of its molecules, or takes one over the top of a scission on a metal (other than a β hydrogen's), within a second, which may only thin it, and the precursor then has no rate. Nor has it where a form that wouldn't last crosses such a top, or loses one of two fragments other than H, sooner than it returns to the gas. Otherwise, where no form stays the surface is taken to be clean, though a few molecules may still break there, and where only another form does, whose layer wasn't calculated, the precursor has no rate. A layer is full by our own cut-off on what a further molecule gains, and a missing molecule's site is as it was before the inhibitor came. Further bonds, cross-links and reactions of a molecule's leftover ligands are left out, and only a few sorts of loss were searched. A form that has given off a by-product is assumed not to return, though on a hydroxylated oxide it might, by taking a neighbouring OH's proton.", "the_inhibitor's_fate": {"Ru(0001)": {"note": "These leave out its decomposition, which has no calculated rate.", "r²SCAN+rVV10": ["stays unless it decomposes", "stays unless it decomposes", "stays unless it decomposes"], "rev-vdW-DF2": ["stays unless it decomposes", "stays unless it decomposes", "stays unless it decomposes"], "optB88-vdW": ["stays unless it decomposes", "stays unless it decomposes", "stays unless it decomposes"]}, "Si₃N₄": {"r²SCAN+rVV10": ["stays", "stays", "stays"], "rev-vdW-DF2": ["stays", "stays", "stays"], "optB88-vdW": ["stays", "stays", "stays"], "HSE06-D3(BJ)": ["stays", "stays", "stays"], "ωB97M-V": ["stays", "stays", "stays"]}}, "log10_of_the_precursor's_uptake_on_Ru(0001)_over_that_on_Si₃N₄": {"without the inhibitor": {"r²SCAN+rVV10": [24.2, 20.6, 18.1], "rev-vdW-DF2": [24.3, 20.7, 18.2], "optB88-vdW": [20.4, 17.5, 15.5], "spread": [3.9, 3.2, 2.7]}}, "at_250_C": {"the inhibitor": "By r²SCAN+rVV10, on Ru(0001) the inhibitor stays unless it decomposes, and on Si₃N₄ it stays. On Ru(0001) no rate is given for the layer's loss by heat or H₂. The film's own surface is like Ru(0001), so in this model further doses of the inhibitor would fare on the film as they do there.", "without the inhibitor": "By r²SCAN+rVV10, on Ru(0001) the precursor binds by 3.2 eV and stays, and is assumed to be taken up at every collision, which is an upper limit, as any barrier on its way in is left out. On Ru(0001) its bound state already has a bond far longer than in the gas, and so is partly reacted. On Si₃N₄ the precursor is taken up by reacting (N–H* + Ru(EtCp)₂ → N–Ru(EtCp)* + EtCpH), at under 10^-10 s⁻¹. On Si₃N₄ part of that reaction's way has no calculated top, so the rate may be too high. On Si₃N₄ that reaction may have an easier way than the one that is given, so the rate may be too low. Its calculated uptake is at least tenfold faster on Ru(0001) by all 3 methods."}}, "run_times": {"about": "Measured hours of all the calculations that this pair draws on, most of which other records share. A card is a GPU.", "programs": ["dft", "dft", "PET-MAD-S 1.6.0", "dft-python", "simple-dftd3 1.7"], "r²SCAN+rVV10": {"core_hours": 2113.96, "card_hours": 0.31}, "rev-vdW-DF2": {"core_hours": 235.54}, "optB88-vdW": {"core_hours": 237.98}, "HSE06-D3(BJ)": {"core_hours": 0.33, "card_hours": 0.22}, "ωB97M-V": {"core_hours": 0.6, "card_hours": 0.28}, "searches, and other runs": {"core_hours": 693.71, "card_hours": 0.27}}}